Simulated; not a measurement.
{"formula": "BaRhBiAs", "space_group": "P4/nmm", "property": "electric field gradients and quadrupole couplings", "method": {"name": "r²SCAN+rVV10", "program": "dft", "known_error": "In our tests on 74 crystals, none a known magnet or with a U, 83 quadrupole couplings lay typically 10% from the measured ones, but small ones can be far off, and in four salts with nearly degenerate d orbitals Fe's Mössbauer splittings were mostly 1.6 to 3 times too large."}, "notes": ["The gradients are for atoms at rest. Vzz is the tensor's principal value of largest size. A coupling is the size of eQVzz/h, for the isotope's tabulated quadrupole moment Q (Stone, IAEA, INDC(NDS)-0833, 2021, and for Bi arXiv:2503.19488). The gradients are calculated with harder PAW data than usual, which can change the gradients at elements other than Bi by about a tenth.", "Spin–orbit coupling is left out, which can move the gradients at and beside Bi. In our tests it moved some heavy elements' by next to nothing, and Bi's in Bi₂Se₃ by over half.", "The gradients are those of the magnetic state, whose order, uneven filling of the orbitals or slight distortion can give a site a gradient or an asymmetry that the structure's symmetry forbids. Where it makes a site's atoms differ, the largest is given. An NQR line leaves out the hyperfine field of that order, which would split it.", "The remaining notes are on the crystal's structure and ground state.", "The magnetic orders were compared without spin–orbit coupling, which is strong on Rh, and can change which is lowest."], "caution": "Some of these results are doubtful; see the notes after them.", "structure": {"origin_choice": 2, "cell": {"a": 4.365, "c": 11.509}, "sites": [["Ba", "2c", 0.25, 0.25, 0.2427], ["Rh", "2a", 0.75, 0.25, 0], ["Bi", "2b", 0.75, 0.25, 0.5], ["As", "2c", 0.25, 0.25, 0.8962]], "relaxed_in": "r²SCAN+rVV10", "starting_structure": "a calculated one from the Alexandria database"}, "values": {"sites": {"Ba": {"Vzz_1e21_V_per_m2": -6.54, "asymmetry": 0.0, "isotope": "137Ba", "quadrupole_coupling_size_MHz": 37.3, "highest_NQR_line_MHz": 18.7}, "Rh": {"Vzz_1e21_V_per_m2": -0.77, "asymmetry": 0.0}, "Bi": {"Vzz_1e21_V_per_m2": -93.4, "asymmetry": 0.0, "Vzz_axis": "along c", "isotope": "209Bi", "quadrupole_coupling_size_MHz": 953, "highest_NQR_line_MHz": 159}, "As": {"Vzz_1e21_V_per_m2": -2.82, "asymmetry": 0.0, "isotope": "75As", "quadrupole_coupling_size_MHz": 21.2, "highest_NQR_line_MHz": 10.6}}}, "ground_state": {"method": "r²SCAN+rVV10", "program": "dft", "energy_above_hull_meV_per_atom": 87, "magnetic_order": "ferromagnetic", "kind_of_order_is_decided_in_this_method": false}, "notes_on_the_results": {"notes": ["At Bi, a coarser mesh of k-points changes the gradient by 6%.", "By Löwdin's projections, Bi's p orbital along the axis of Vzz holds 1.41 electrons, and the two across it 0.97 each on average. These counts move charge from anions to cations, so they compare only between sites with like neighbours, and to about 0.03 electron. In our tests such counts followed large changes of a gradient, but not always those of about 10%.", "At Ba, Rh and As, a coarser mesh of k-points may change the gradient by up to a quarter, or by 0.04 × 10²¹ V/m² where it is small.", "The remaining notes are on the crystal's structure and ground state.", "The magnetic order is undecided, since the lowest states are too close to rank with confidence. DFT often gives a metal weak moments that the real one lacks, so this one's may not be real.", "Spin–orbit coupling takes the ground state's density of states at the Fermi level from 0.62 to 0.76 per eV per atom."]}, "run_times": {"this_property": ["r²SCAN+rVV10 single point with electric field gradients, 2 runs (8 atoms, spin-polarised, 800 eV cutoff): 72 s (864 k-points) and 3.6 min (1,690 k-points) on 16 vCPUs.", "r²SCAN+rVV10 single point (8 atoms, 512 k-points, spin-polarised): 31 s on 16 vCPUs (AMD EPYC).", "Together these used 85 vCPU-minutes."]}}